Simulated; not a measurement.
{"step": "HfCp(NH)Cl3* → HfCpCl3* + NH*", "abbreviations": {"Cp": "cyclopentadienyl, C5H5"}, "face": "HfN(100)", "about": "Part of a network of reactions for the thermal atomic layer deposition of HfN on itself. The slab was cut from the crystal at rev-vdW-DF2's lattice (a = 4.529 Å), and is 6.9 Å thick, with its lowest 50% of atoms held and Hf and N outermost. In rev-vdW-DF2 it had the lowest surface energy of 6 endings with the film's own formula, of 6 low-index faces that aren't polar, each in its smallest cell. In rev-vdW-DF2's tests of this slab with Cl, CO and an adatom, a finer k-mesh than the energies' moved an energy of adsorption by up to 0.02 eV (1.1%), a wider cell (where the site was the same) by 0.01 eV (0.6%), and more held layers by 0.07 eV (3.0%), where the percentages are of those energies' mean size. Its low work function can bring the program's warning of density in the vacuum, but 7.5 Å more vacuum moved the energies of NH₃, NH₂ and Br by at most 0.001 eV (0.1% of their binding). Vibrations are taken on a rigid slab, so by the reduced mass the stretch of a bond to one of its N, other than H's, can be a quarter or more too low.", "method": "Plane-wave PAW DFT in our DFT code. rev-vdW-DF2 made the structures and vibrations, from starts that learned potentials proposed, and r²SCAN+rVV10, optB88-vdW and RPBE are single points on those structures. optB88-vdW is close kin to rev-vdW-DF2, so their agreement shows little, and RPBE has no dispersion, so it binds large fragments too weakly. A star marks what is adsorbed. Each fragment is alone in its cell on a clean face, where a film that grows is crowded and rough. Energies are electronic, with no zero-point energy unless they say so. The slab is Hf60N60, with its lowest 60 atoms held, in a cell of 1.54 nm² by 27.5 Å, with a dipole correction. Its k-mesh is 2×2 shifted for structures and 3×3 shifted for energies, which are extrapolated from a Gaussian smearing of 0.2 eV. Each energy had a search for lower electronic states. rev-vdW-DF2's also tested for a magnet, and the other methods have spin only where it found one. Wavenumbers are with the slab held still, so by the reduced mass the stretch of a bond to one of its atoms is too low, by up to about half where that atom is much the lighter. Reactants and products are each at their lowest found, and apart, from runs that aren't among those timed here. For a metal complex that any cycle doses, a whole silane, H2, O2, O3 and N2O, that is only among the forms in which it lands from the gas. Atoms count as bonded within 1.22 times the sum of their covalent radii plus 0.1 Å, and hollows of different stacking aren't told apart.", "search": "The learned potential PET-MAD began 18 scans and 40 guesses with the bonds half made, and refined the lowest, which it also tried at 24 other places. Another learned potential climbed from 32 copies of the lowest tops. DFT tried 3 of the lowest paths, and a lower one may exist. Moves between sites and conformers are taken to be faster than the step. One calculator jumped between all these structures, which is the likely cause of any warning on its trajectory's energy.", "known_errors": ["Against 15 barriers of small molecules on Ru, Rh, Ir and NiAl, derived from measurements (three are those of functionals that match molecular beams, one of them RPBE), the mean absolute error was 0.41 eV (46% of the mean size) in rev-vdW-DF2, 0.50 (55%) in r²SCAN+rVV10, 0.35 (39%) in optB88-vdW and 0.16 (18%) in RPBE. On average rev-vdW-DF2 put the 7 from the gas 0.56 eV (77%) too low, the 5 splittings on the surface 0.29 eV (31%) too low and the 3 recombinations 0.28 eV (22%) too high. In rev-vdW-DF2, 29 differences between them of over 0.2 eV (0.87 on average) were 58% off, and 86% had the right sign. So rev-vdW-DF2 missed our pass mark (0.2 eV and 25%, with differences under 50% off and 85% right in sign). RPBE met it. Trends between faces are barely tested. No measured case had a halogen, a precursor or a large ligand, or was on Mo or a silicide.", "In all 26 whole reactions that were checked against tabulated enthalpies (of metal halides, carbonyls and RuO₄), all four methods put the way from the gaseous precursor to the film too far uphill, by a mean 1.6 to 1.9 eV a molecule (47% to 57% of the mean size). Their spread doesn't show this error, and how it's shared among the steps is unknown.", "A random 162 steps were searched again on PET-MAD alone, about three times as hard and from another seed. In rev-vdW-DF2 its top was over 0.1 eV lower (about 14% of a typical barrier) in 24, and that much higher in 11. Only 10 of the lower ones were converged saddles that lead to the products, and those were at most 0.5 eV lower.", "As a test of the program alone, VASP made r²SCAN+rVV10 single points on the same structures for 1099 steps of smaller fragments without spin. Its barriers differed from our DFT code's by a mean 0.004 eV (0.6% of their mean size), and by at most 0.03."], "outcome": "The top is a saddle that was converged on DFT's forces, with a negative curvature along its mode. DFT relaxations from its two sides gave the structures before and after it. Those could stop at 0.05 eV/Å, so either may be a shelf and no true minimum.", "top_above_the_reactants_eV": {"rev-vdW-DF2": 2.03, "r²SCAN+rVV10": 2.1, "optB88-vdW": 2.02, "RPBE": 2.25, "range": "0.23 eV, 11% of their mean size (0.08 eV without RPBE)"}, "reaction_energy_eV": {"rev-vdW-DF2": 1.43, "r²SCAN+rVV10": 1.42, "optB88-vdW": 1.39, "RPBE": 1.66, "range": "0.27 eV, 18% of their mean size (0.04 eV without RPBE)", "signs": "agree"}, "rates": {"about": "By transition-state theory, at kT/h over the highest in free energy of the top and the two sides, with no tunnelling, diffusion or count of equivalent paths. Where two fragments meet, a constant is per site, and is to be multiplied by both coverages. The adsorbate's atoms vibrate harmonically on a rigid slab, with imaginary modes and those under 50 cm⁻¹ raised to that, which understates the entropy of what is loosely bound.", "°C": [200, 300, 400], "forward": {"rev-vdW-DF2_zero_point_change_to_the_top_eV": -0.02, "rev-vdW-DF2_prefactor_over_the_top_at_300_°C_per_s": "1.5e+12", "log10_rate_constant_per_s": {"rev-vdW-DF2": [-9.3, -5.5, -2.9], "r²SCAN+rVV10": [-10.0, -6.1, -3.4], "optB88-vdW": [-9.2, -5.4, -2.8], "RPBE": [-11.6, -7.4, -4.5], "range": [2.4, 2.0, 1.7], "range_without_RPBE": [0.8, 0.7, 0.6]}}, "backward": {"rev-vdW-DF2_zero_point_change_to_the_top_eV": 0.02, "rev-vdW-DF2_prefactor_over_the_top_at_300_°C_per_s": "1.5e+12", "log10_rate_constant_per_s": {"rev-vdW-DF2": [5.6, 6.7, 7.5], "r²SCAN+rVV10": [4.7, 6.0, 6.9], "optB88-vdW": [5.3, 6.5, 7.3], "RPBE": [5.7, 6.8, 7.6], "range": [1.0, 0.8, 0.7], "range_without_RPBE": [0.9, 0.7, 0.6]}}}, "in_rev-vdW-DF2": {"apart": {"HfCp(NH)Cl3*": "Hf to 1 Hf; Cl to 1 Hf (×3); N to 1 Hf", "HfCpCl3*": "Hf to 4 Hf and 1 N; C to 1 Hf; Cl to 1 Hf (×3)", "NH*": "N to 1 Hf"}, "along_the_path": {"before": {"eV_against_the_top_on_the_structures_mesh": -2.0, "parting_Hf1–N15_Å": 1.99, "bonded": "Hf to 1 Hf; Cl to 1 Hf (×3); N to 1 Hf"}, "top": {"eV_against_the_top_on_the_structures_mesh": 0.0, "parting_Hf1–N15_Å": 2.96, "bonded": "Hf to 4 Hf and 1 N; Cl to 1 Hf (×3); N to 2 Hf"}, "after": {"eV_against_the_top_on_the_structures_mesh": -0.17, "parting_Hf1–N15_Å": 3.75, "bonded": "Hf to 4 Hf and 1 N; Cl to 1 Hf (×3); N to 2 Hf"}}, "at_the_top": {"bonds_to_the_slab_Å": {"Hf1–N(s)": [2.43], "Hf1–Hf(s)": [3.11, 3.49, 3.59, 3.79], "Cl12–Hf(s)": [2.6], "Cl13–Hf(s)": [2.54], "Cl14–Hf(s)": [2.51], "N15–Hf(s)": [2.14, 2.28]}, "own_bonds_Å": {"Hf1–C2": 2.55, "Hf1–C4": 2.48, "C2–C4": 1.43, "Hf1–C6": 2.5, "C4–C6": 1.42, "Hf1–C8": 2.55, "C6–C8": 1.42, "Hf1–C10": 2.61, "C2–C10": 1.41, "C8–C10": 1.42, "Hf1–Cl12": 2.63, "Hf1–Cl13": 2.56, "Hf1–Cl14": 2.66}, "bader_charge_e": -1.73, "bader_charges_e": {"Hf1": 1.92, "C2": -0.16, "C4": -0.15, "C6": -0.14, "C8": -0.15, "C10": -0.11, "Cl12": -0.7, "Cl13": -0.69, "Cl14": -0.71, "N15": -1.36}, "work_function_eV": {"clean": 2.87, "with_it": 3.31}, "d_band_centre_of_the_bonded_atoms_when_clean_eV": 1.44, "largest_move_of_a_slab_atom_Å": 0.31, "wavenumbers_cm-1": "55i 52 59 69 79 98 109 129 153 177 183 199 223 234 238 253 258 282 291 296 495 590 598 619 764 796 802 823 834 841 880 906 1006 1017 1059 1061 1130 1252 1364 1371 1429 1437 3137 3141 3152 3169 3173 3303", "structure_Å": "Hf1 0.00 0.00 2.59; C2 -0.57 -1.80 4.30; H3 -0.82 -2.81 3.99; C4 -1.47 -0.71 4.47; H5 -2.53 -0.72 4.24; C6 -0.72 0.40 4.95; H7 -1.11 1.39 5.16; C8 0.64 0.00 5.06; H9 1.47 0.63 5.37; C10 0.72 -1.37 4.69; H11 1.62 -1.97 4.68; Cl12 1.37 2.25 2.60; Cl13 -1.92 1.69 2.45; Cl14 2.53 -0.82 2.48; N15 -2.20 -1.77 1.71; H16 -2.01 -2.58 2.32; Hf(s) -1.61 1.58 -0.07; Hf(s) 1.53 2.30 0.01; Hf(s) -0.83 -1.63 0.08; Hf(s) 2.32 -0.83 -0.02; N(s) 0.31 0.34 0.20; Hf(s) -3.77 -2.27 0.13"}}, "notes": ["Whatever has over nine atoms other than H is in a wider cell than the rest. Each energy is taken against its own cell's clean slab."], "run_times": ["a search for a fragment's poses with the learned potential PET-MAD (136 atoms): 1,455 s on 16 vCPUs (Intel Xeon).", "a search for a step's saddles with the learned potential PET-MAD (136 atoms): 3,165 s on 16 vCPUs (Intel Xeon).", "rev-vdW-DF2 search for a saddle and its ends in our DFT code, with the learned potential PET-MAD choosing the steps, 2 runs (136 atoms): 2,426 to 6,793 s each on 16 vCPUs (Intel Xeon).", "rev-vdW-DF2 relaxation of a slab in our DFT code (120 atoms): 125 s on 16 vCPUs (AMD EPYC).", "a run of our DFT code that needed more memory, 2 runs (120 to 136 atoms): 345 to 838 s each on 16 vCPUs (AMD EPYC, Intel Xeon).", "rev-vdW-DF2 single point on a slab in our DFT code, with a search for lower electronic states, 2 runs (120 to 136 atoms): 890 to 1,102 s each on 32 vCPUs (Intel Xeon).", "r²SCAN+rVV10 single point on a slab in our DFT code, with a search for lower electronic states, 2 runs (120 to 136 atoms): 601 to 994 s each on 16 vCPUs (AMD EPYC, Intel Xeon).", "optB88-vdW single point on a slab in our DFT code, with a search for lower electronic states, 2 runs (120 to 136 atoms): 196 to 323 s each on 16 vCPUs (AMD EPYC, Intel Xeon).", "RPBE single point on a slab in our DFT code, with a search for lower electronic states, 2 runs (120 to 136 atoms): 226 to 349 s each on 16 vCPUs (Intel Xeon).", "rev-vdW-DF2 single point on a slab in our DFT code, with a search for lower electronic states (120 atoms): 122 s on 16 vCPUs (AMD EPYC).", "searches for saddles and their ends with a learned potential, and not DFT (136 atoms): 30 s on one shared H100.", "rev-vdW-DF2 force constants of an adsorbate by finite differences in our DFT code, 3 runs (136 atoms): 2,594 to 4,757 s each on 16 vCPUs (Intel Xeon)."]}